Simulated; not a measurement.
{"formula": "(H3O)CdCl3", "space_group": "Pnma", "property": "surface energy and band edges", "of": {"face": "(0 0 1)", "termination": "H, with O at 0.99 Å beneath it as cut"}, "method": {"name": "r²SCAN+rVV10 on a slab, with HSE06 for the band edges that are marked so", "program": "dft", "known_error": "In our tests on ten faces, ionisation energies were on average 0.4 eV off in HSE06 and 0.8 in r²SCAN, and up to 1.1 and 1.7 too low (MgO), and seven faces' affinities 0.3 and 0.4 eV off on average, and up to 0.9 and 1.2; the surface energy is untested."}, "notes": ["Layers, chains or molecules can stay where the learned potential left them, with forces under the limit, so the outer atoms' moves are unsure.", "The cut isn't flat, but goes round some atoms.", "The cut breaks only long contacts, 5.6 H–Cl (2.05 Å) per nm², for the two new faces together.", "The slab is bare and stoichiometric. A learned potential (PET-OMat) chose its cut and starting positions, from which r²SCAN+rVV10 relaxed it, with its middle held. A reconstruction may have been missed.", "The remaining notes are on the crystal's structure and ground state.", "The gap in r²SCAN+rVV10 is typically 20 to 30% too narrow, by our tests."], "caution": "Some of these results are doubtful; see the notes after them.", "structure": {"cell": {"a": 8.803, "b": 4.044, "c": 14.829}, "sites": [["Cd", "4c", 0.2025, 0.25, 0.026], ["O", "4c", 0.4505, 0.25, 0.799], ["H", "4c", 0.4374, 0.25, 0.7321], ["H", "8d", 0.0197, 0.0546, 0.6883], ["Cl", "4c", -0.0153, 0.25, 0.9031], ["Cl", "4c", 0.1566, 0.25, 0.4635], ["Cl", "4c", 0.3108, 0.25, 0.1891]], "relaxed_in": "r²SCAN+rVV10", "starting_structure": "a calculated one from the Materials Project", "slab": {"atoms": 64, "thickness_A": 29.7, "surface_cell": {"a": 4.04, "b": 8.8, "gamma": 90.0}}}, "values": {"surface_energy_J_per_m2": 0.28, "ionisation_energy_eV": 6.78, "electron_affinity_eV": 2.64, "ionisation_energy_hse06_eV": 7.33, "electron_affinity_hse06_eV": 2.36, "gap_at_face_eV": 4.14, "tensile_surface_stress_averaged_over_directions_N_per_m": 0.1, "outer_atoms_move_out_from_slab_middle_A": {"H": -1.25}}, "ground_state": {"method": "r²SCAN+rVV10", "program": "dft", "energy_above_hull_meV_per_atom": 26, "magnetic_order": "none"}, "notes_on_the_results": {"notes": ["Relaxing moves H atoms by up to 1.4 Å, so the values are of a face that has rearranged, and may no longer end as it was cut.", "Another cut of this face gives 0.22 J/m², as the mean of its two sides.", "The remaining notes are on the crystal's structure and ground state.", "The crystal's relaxation moved far from the starting structure."]}, "run_times": {"this_property": ["The learned potential PET-OMat, first guess at the structure, which DFT may not use (32 atoms): 12 s on 4 vCPUs (AMD EPYC).", "The learned potential PET-OMat, screening and relaxations of candidate slabs, 3 runs (at most 128 atoms): from 3.8 min (1 face) to 24 min (13 faces) on 16 vCPUs (AMD EPYC), summing to 32 min.", "r²SCAN+rVV10 relaxation in a fixed cell, 8 runs (cell with vacuum): from 22 s (32 atoms, 8 k-points, 7 steps) to 2.2 min (96 atoms, 4 k-points, 17 steps) on 16 vCPUs (AMD EPYC), summing to 6.6 min.", "r²SCAN+rVV10 single point, 12 runs: from 8 s (32 atoms, 40 k-points) to 49 s (96 atoms, 6 k-points, cell with vacuum) on 16 vCPUs (AMD EPYC), summing to 4.3 min.", "r²SCAN+rVV10 single point, 3 runs (32 atoms): from 16 s (30 k-points) to 19 s (6 k-points, cell with vacuum) on 4 vCPUs (AMD EPYC), summing to 53 s.", "r²SCAN+rVV10 single point with band energies, 3 runs (cell with vacuum): from 57 s (64 atoms, 15 k-points, bands at 26 k-points) to 75 s (96 atoms, 10 k-points, bands at 21 k-points) on 16 vCPUs (AMD EPYC), summing to 3.2 min.", "r²SCAN+rVV10 single point with band energies, 2 runs (32 atoms, bands at 1 k-point): 14 s (18 k-points) and 14 s (20 k-points) on 4 vCPUs (AMD EPYC).", "HSE06 single point with band energies (32 atoms, 18 k-points, bands at 1 k-point): 23 s on 16 vCPUs (AMD EPYC).", "HSE06 single point, 3 runs (cell with vacuum): from 32 s (32 atoms, 6 k-points) to 48 s (64 atoms, 3 k-points) on 16 vCPUs (AMD EPYC), summing to 1.9 min.", "Together these used 13 vCPU-hours.", "These runs were for 5 cuts of its faces together."]}}